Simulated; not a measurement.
{"property": "capture of carriers at a defect's level", "host": "Hf₀.₅Zr₀.₅O₂ in hafnia's polar orthorhombic form, with Hf and Zr in alternate (001) planes", "formula": "HfZrO4", "space_group": "Pc", "defect": "La on a site of Hf next to Sr on a site of Hf", "symbol": "La_Hf–Sr_Hf", "level": "(+2/+1)", "series": ["Capture at the levels of La_Hf–Sr_Hf in Hf₀.₅Zr₀.₅O₂ in hafnia's polar orthorhombic form, with Hf and Zr in alternate (001) planes", "Capture at the (+2/+1) level of La_Hf in Hf₀.₅Zr₀.₅O₂ in hafnia's polar orthorhombic form, with Hf and Zr in alternate (001) planes, alone and with a neighbouring defect", "Capture at the (+2/+1) level of Sr_Hf in Hf₀.₅Zr₀.₅O₂ in hafnia's polar orthorhombic form, with Hf and Zr in alternate (001) planes, alone and with a neighbouring defect"], "method": "Every value is calculated by DFT, and not measured, in our plane-wave PAW DFT code. Each is under its method's name: the screened hybrid HSE06; DD-r²SCAN, which is r²SCAN with a share of 1/ε∞ = 0.205 of unscreened exact exchange; the middle-range hybrid HISS; or plain r²SCAN, whose gap is too narrow. The cell has 144 sites, on r²SCAN's lattice, with one mean-value k-point and smooth cutoffs centred on 510 eV (HSE06 and HISS) and 540 eV (DD-r²SCAN and r²SCAN). Each charge's start came from a search of many sites, shapes and spins in r²SCAN and HSE06, on an earlier build. HSE06 relaxed those starts. To find two states that a downhill path joins, one charge's structure is then given the other charge and relaxed. Each method relaxed both states at those spins, and followed each along the line through the minima, with closed shells kept unpolarised. Lower electronic states were searched for at both minima's structures, and not at the other points. The points take a looser SCF tolerance than the default, which moved a test's energy by under 0.2 meV. Where the carrier leaves its orbital on the defect, the difference of the two curves is extended as a straight line. Levels have Kumagai and Oba's correction (Phys. Rev. B 89, 195205), and count from that method's own band edges. The ions beyond the cell are added, as a second vibration that a point charge displaces, to the relaxation energies, Huang–Rhys factors, light, barriers and cross-sections. Cross-sections follow Alkauskas, Yan and Van de Walle (Phys. Rev. B 90, 075202), on each method's anharmonic curves. All take HSE06's electron–phonon coupling with the bands within 26 meV of the edge, uncorrected for the cell's charge, and a point charge's Sommerfeld factor at HSE06's harmonic mean mass. That analysis is by our own code. There is no spin–orbit coupling, dispersion term, vibrational entropy or narrowing of the gap by vibrations.", "lab_check": {"result": "This kind missed most of the marks that were set before it was compared with measurements. Only its levels passed. The figures are HSE06's, mostly for Si, Ge and GaN, and no gate oxide or silicon nitride was checked.", "levels": "Passed in HSE06 and DD-r²SCAN, and missed in the other two. 55 of 57 were found, and missed by 0.13 eV on average (10% of the gap), and by up to 0.67. DD-r²SCAN's missed by 0.13, HISS's by 0.18 and r²SCAN's by 0.28. Differences within a host missed by 0.14 eV, which is 90% of their mean size, though those over 0.2 eV had the right sign in 93% of pairs. The only three in oxides (Ga₂O₃ and ZnO) were all about 0.4 eV too shallow (34 to 71% of their depth). HSE06's gaps of GaN and AlN are 8% too narrow, and the other hybrids' 5 to 16% too wide. Oxides' gaps may be further off.", "relaxation_energies": "Missed. 20 were too large by 0.17 eV on average (53% of the measured mean), as an offset and not a factor, and the other hybrids' were larger still. In GaN about 0.07 eV of that comes from how the measured ones are defined. Changes within a host were good to 28%, and those over 0.1 eV had the right sign in 96% of pairs. Ten phonon energies were 37% too low, largely as they leave out the ions beyond the cell.", "light": "Missed. All 16 energies were too low, by 0.45 eV on average (17%; DD-r²SCAN's missed by 12% and HISS's by 11%) and by up to 1.3 in ZnO, though changes over 0.2 eV within a host all had the right sign. Ten widths in GaN were within 11% on average, but their order was unreliable.", "cross_sections": "Missed badly. 30 of 44 got a value. The 16 that release under three times their relaxation energy were off by a median factor of 10, and by up to 10⁵. The other 14 were off by a median factor of about 6,000, and by up to 10¹⁰ or more, nearly all too low, as were all 7 at attractive centres.", "barriers": "Missed. The cross-sections' own had a value for only 11, which missed by 0.02 eV on average, or as much as their size. Of the 16 classical barriers on the curves, 8 were under 0.1 eV, and the rest were 0.12 to 2.3 eV. So a high barrier or a small cross-section here doesn't show that the real capture is slow."}, "known_error": "A random sample, of 69 levels of 25 defects, was repeated in HSE06 in a cell about twice as large, at one k-point. In gaps over 2 eV the levels moved by 0.3% of the gap on average, the relaxation energies by 1.5% of their mean and the barriers by 5% of theirs. In narrower gaps those were 1.3%, 7% and 27%, the last mostly in a few cases. Cross-sections typically moved under twofold, but at worst by over 10⁵ (in Ge). By the later, fuller set of those repeats, about one in nine distances between the minima, and one in seven Huang–Rhys factors, moved by 10% or more. Searching 26 crossings in all coordinates changed their barriers by about 20% of their mean, and lowered 5 by over 0.1 eV. In a small cell, VASP's HSE06 repeated 172 sums of the two relaxation energies to 0.3% of their mean in the wider gaps, and to 0.5% in the narrower. In one more it ended in another electronic state, and was 55% higher. A barrier that rests on an extended curve is rough. Searching 61 defects again, with three times the random moves, found a lower state at 7 of their 183 stable charges (4%).", "definitions": "Q is the mass-weighted distance along the straight line from the higher charge's minimum (x = 0) to the lower's (x = 1). A charge's relaxation energy is its energy at the other's structure above its own minimum. Its phonon energy is from the cell's curvature along Q about that minimum, and its Huang–Rhys factor counts the phonons in its relaxation. A barrier on the curves is the least classical energy at which the two states meet, with the carrier at its band's edge. Tunnelling or a crossing off the line can make a real activation energy far lower, and a repulsive centre's field adds to it. Marcus's is (released − λ)²/4λ, for the mean relaxation energy λ, where the two are within twofold. A capture is inverted if it releases more than the final charge's relaxation energy. Light's energies are vertical ones, between the level and that band's edge. They're given where they lie in the gap and both charges keep the carrier on the defect, and don't show that it glows. A width is at half height, for a Gaussian. It takes one vibration along the line for all those in the cell, and so is narrower than they would give wherever soft and stiff ones both take part. A cross-section is for direct capture by many phonons alone, into one final structure, and is the coefficient over √(3kT/m), with the density-of-states mass. It leaves out capture through excited or hydrogen-like states, other vibrations, Auger capture and light, so a real one can be far larger. The carrier is taken to be in its band, though many oxides trap holes by themselves. A host's atom between the sites, with an empty site beside it, has sometimes just swung aside by about 1 Å, with its bonds whole. A small v is a vacancy.", "notes_with_values_in_HSE06_unless_they_name_another_method": ["In this host HSE06 traps a hole with no defect, about 0.35 eV from its band's edge. So a defect binds one only by as much as its level is deeper than that.", "Some of these results are doubtful; see the notes after them."], "band_gap_eV": {"HSE06": 5.62, "DD-r²SCAN": 6.33, "HISS": 6.49, "r²SCAN": 4.47}, "level_above_valence_band_eV": {"HSE06": 0.64, "DD-r²SCAN": 0.99, "HISS": 1.05, "r²SCAN": 0.02}, "distance_between_the_minima_u½Å": {"HSE06": 3.15, "DD-r²SCAN": 3.21, "HISS": 3.15, "r²SCAN": 2.8}, "longest_move_of_an_atom_Å": {"HSE06": 0.25, "DD-r²SCAN": 0.26, "HISS": 0.26, "r²SCAN": 0.23}, "part_of_each_relaxation_energy_from_ions_beyond_the_cell_eV": 0.29, "states": [{"charge": 2, "net_spin_μB": 3, "structure_in_HSE06": "One La lies on a 7-fold site of Hf, with 8 O at 2.31 to 2.90 Å. One Sr lies 0.32 Å from a 7-fold site of Hf, with 8 O at 2.37 to 2.82 Å. Those two atoms are 3.76 Å apart. Of the host's other atoms, these have drawn together: Hf–O from 3.28 to 2.29 Å and O–O from 2.54 to 1.45 Å.", "relaxation_is_a_rough_one_from_an_extended_curve_in": "HSE06, DD-r²SCAN and r²SCAN", "relaxation_energy_eV": {"HSE06": 1.14, "DD-r²SCAN": 1.23, "HISS": 1.34, "r²SCAN": 0.78}, "phonon_energy_meV": {"HSE06": 30, "DD-r²SCAN": 31, "HISS": 33, "r²SCAN": 25}, "Huang_Rhys_factor": {"HSE06": 32.0, "DD-r²SCAN": 34.0, "HISS": 35.0, "r²SCAN": 23.0}}, {"charge": 1, "net_spin_μB": 2, "structure_in_HSE06": "One La lies on a 7-fold site of Hf, with 8 O at 2.24 to 2.91 Å. One Sr lies 0.34 Å from a 7-fold site of Hf, with 8 O at 2.37 to 2.80 Å. Those two atoms are 3.74 Å apart. Of the host's other atoms, these have drawn together: Hf–O from 3.28 to 2.28 Å and O–O from 2.54 to 1.45 Å.", "relaxation_energy_eV": {"HSE06": 1.59, "DD-r²SCAN": 1.63, "HISS": 1.74, "r²SCAN": 1.01}, "phonon_energy_meV": {"HSE06": 32, "DD-r²SCAN": 32, "HISS": 34, "r²SCAN": 31}, "Huang_Rhys_factor": {"HSE06": 44.0, "DD-r²SCAN": 45.0, "HISS": 46.0, "r²SCAN": 27.0}}], "electron_capture": {"reaction": "La_Hf–Sr_Hf(+2) + e⁻ → La_Hf–Sr_Hf(+1)", "centre": "attractive", "energy_released_eV": {"HSE06": 4.98, "DD-r²SCAN": 5.34, "HISS": 5.45, "r²SCAN": 4.44}, "barrier_rests_on_an_extended_curve_in": "HSE06, DD-r²SCAN, HISS and r²SCAN", "barrier_on_the_curves_eV": {"r²SCAN": "over 2.5"}, "Marcus's_barrier_eV": {"HSE06": 2.41, "DD-r²SCAN": "over 2.5", "HISS": 2.49, "r²SCAN": "over 2.5"}, "emitted_light_eV": {"HSE06": 3.39, "DD-r²SCAN": 3.71, "HISS": 3.71, "r²SCAN": 3.43}, "its_width_at_0_K_eV": {"HSE06": 0.63, "DD-r²SCAN": 0.64, "HISS": 0.67, "r²SCAN": 0.42}, "no_cross_section": "No usable electron–phonon coupling was obtained."}, "hole_capture": {"reaction": "La_Hf–Sr_Hf(+1) + h⁺ → La_Hf–Sr_Hf(+2)", "centre": "repulsive", "energy_released_eV": {"HSE06": 0.64, "DD-r²SCAN": 0.99, "HISS": 1.05, "r²SCAN": 0.02}, "barrier_rests_on_an_extended_curve_in": "HSE06, DD-r²SCAN and r²SCAN", "barrier_on_the_curves_eV": {"HSE06": 0.07, "DD-r²SCAN": 0.01, "HISS": 0.02}, "Marcus's_barrier_eV": {"HSE06": 0.1, "DD-r²SCAN": 0.03, "HISS": 0.04, "r²SCAN": 0.21}, "absorbed_light_that_frees_the_carrier_eV": {"HSE06": 2.23, "DD-r²SCAN": 2.62, "HISS": 2.79, "r²SCAN": 1.03}, "no_cross_section": "No usable electron–phonon coupling was obtained."}, "agreement_between_methods": {"the_level_lies": {"in the gap's lower half": "HSE06, DD-r²SCAN, HISS and r²SCAN"}, "the_lower_barrier_on_the_curves_is": {"the hole's": "HSE06, DD-r²SCAN, HISS and r²SCAN"}, "the_electron's_capture_is": {"inverted": "HSE06, DD-r²SCAN, HISS and r²SCAN"}, "the_hole's_capture_is": {"not inverted": "HSE06, DD-r²SCAN, HISS and r²SCAN"}, "range_of_λ_among_the_hybrids_as_percent_of_its_mean": 12}, "atoms_in_HSE06": {"orbital_that_takes_the_carrier": "By Löwdin's projections at x = 0.5 and one k-point, which can make like atoms differ, it has 44% on O3 (mostly p), 28% on O13 (mostly p) and 6% on La1 (mostly p), and 11% on the half of the atoms that is furthest from the defect.", "bonds_and_near_distances_that_change_most_Å_from_+2_to_+1": ["O3–O13 2.07 → 2.41", "O13–Zr2 2.184 → 2.063", "Zr1–O15 2.164 → 2.270", "O3–La1 2.343 → 2.245", "Zr1–O3 2.106 → 2.008", "O14–Hf1 2.059 → 2.136", "Hf1–O3 2.104 → 2.040"], "columns": "atom | place at x = 0, in Å from the defect's middle | move to x = 1, in Å | moments at x = 0 and 1, in μB | Bader charges likewise", "nearest_atoms": ["La1 | 1.31 -1.34 0.07 | 0.00 0.04 0.01 | 0.05 0.00 | 2.21 2.20", "Sr1 | -1.31 1.34 -0.07 | -0.01 0.02 0.01 | 0.03 0.02 | 1.63 1.63", "O1 | -0.04 -0.09 1.48 | -0.01 0.03 0.03 | 0.02 0.03 | -1.33 -1.33", "O2 | -0.09 -0.24 -1.44 | -0.02 0.04 0.00 | 0.00 0.00 | -1.37 -1.37", "O3 | 0.57 -3.39 -0.78 | -0.06 0.23 -0.10 | 0.51 0.00 | -1.02 -1.35", "O4 | -2.69 0.00 1.32 | 0.00 0.00 0.00 | 0.00 0.00 | -1.36 -1.36", "O5 | 3.29 -2.36 -0.84 | 0.02 0.02 0.01 | 0.00 0.00 | -1.35 -1.35", "O6 | 2.07 -2.31 2.15 | 0.00 0.02 0.02 | 0.00 0.00 | -1.34 -1.34", "O7 | 2.77 0.12 1.36 | 0.03 0.03 0.03 | 0.01 0.00 | -1.36 -1.37", "O8 | -2.87 -0.04 -1.38 | -0.01 0.01 0.01 | 0.00 0.00 | -1.36 -1.37", "O9 | -0.34 2.40 1.94 | -0.01 0.00 0.01 | 0.69 0.71 | -0.90 -0.89", "O10 | 2.69 0.16 -1.33 | 0.01 0.02 0.00 | 0.00 0.00 | -1.37 -1.37", "O11 | 0.95 2.18 -0.81 | 0.00 0.01 0.01 | 0.43 0.40 | -1.09 -1.12", "O12 | -2.39 3.63 -0.81 | 0.00 0.00 0.00 | 0.00 0.00 | -0.75 -0.75", "Hf1 | -1.27 -3.98 0.05 | 0.12 -0.02 -0.10 | 0.00 0.00 | 2.78 2.78", "Zr1 | 1.22 -4.01 -2.68 | -0.07 0.02 0.10 | 0.00 0.00 | 2.73 2.73", "O13 | -0.07 -5.31 -1.25 | -0.02 -0.15 -0.05 | 0.36 0.00 | -1.16 -1.38", "O14 | -2.56 -4.99 1.29 | 0.03 0.03 -0.03 | 0.00 0.00 | -1.38 -1.38", "O15 | 2.76 -4.99 -3.85 | 0.00 -0.01 0.02 | 0.00 0.00 | -1.38 -1.38", "Zr2 | -1.50 -6.31 -2.56 | 0.02 -0.01 0.00 | 0.02 0.00 | 2.74 2.74"]}, "curves_in_HSE06": {"columns": "x | Q in u½Å | the cell's energy in eV above its own minimum, of La_Hf–Sr_Hf(+2) | of La_Hf–Sr_Hf(+1). Brackets mark a point that the curve leaves out, as one charge's electrons are changing their state there or before it, and a dash one that wasn't obtained.", "points": ["-1.39 | -4.39 | 2.608 | –", "-1.05 | -3.30 | 1.415 | –", "-0.71 | -2.23 | 0.619 | –", "-0.37 | -1.18 | 0.163 | (1.456)", "0.00 | 0.00 | 0.000 | 1.304", "0.25 | 0.79 | 0.065 | 0.723", "0.50 | 1.58 | 0.243 | 0.317", "0.75 | 2.37 | 0.497 | 0.078", "1.00 | 3.15 | (0.749) | 0.000", "1.33 | 4.21 | (0.929) | 0.136", "1.70 | 5.37 | – | 0.596", "2.08 | 6.57 | – | 1.398", "2.48 | 7.82 | – | 2.598"]}, "host_crystal": {"primitive_cell_Å": ["0.0000 5.0511 0.0000", "-0.0077 0.0000 5.0781", "5.2654 0.0000 -0.0080"], "supercell_matrix": [[-2, 1, -1], [1, -2, -1], [-1, -2, 1]], "nearest_image_Å": 12.5, "means_over_directions_in_r²SCAN": {"optical_permittivity": 4.88, "static_permittivity": 23.6, "mean_longitudinal_optical_phonon_meV": 83}, "masses_of_one_band_and_valley_in_HSE06": {"electron": {"density_of_states": 1.8, "harmonic_mean": 1.8}, "hole": {"density_of_states": 2.5, "harmonic_mean": 1.7}}}, "notes_on_the_results": {"notes_with_values_in_HSE06_unless_they_name_another_method": ["The search for starts, in HSE06 or r²SCAN, met a state well under its own lowest La_Hf–Sr_Hf(+2), at this charge or another, in which the host had rearranged further or another defect had formed. That state wasn't taken as a start.", "In the search for starts La_Hf–Sr_Hf(+2) had another spin within 0.1 eV, so its spin is undecided.", "The search for starts, in HSE06 or r²SCAN, met a state well under its own lowest La_Hf–Sr_Hf(+1), at this charge or another, in which the host had rearranged further or another defect had formed. That state wasn't taken as a start.", "With no defect, this host traps two holes in HSE06 as an O–O bond, and this level is little deeper than that, if at all. "]}, "run_times": ["HSE06 relaxation and search for lower electronic states in our DFT code, 3 runs (144 atoms): 41 to 69 s each on one H100.", "HSE06 in our DFT code: both charges' relaxations, the points of both curves, and the searches for lower electronic states (144 atoms): 294 s on one H100.", "HSE06 relaxation of the perfect supercell, and band edges in the primitive cell, in our DFT code (144 atoms): 24 s on one H200.", "HSE06 electron–phonon couplings with the band edges in our DFT code (144 atoms): 106 s on one H100.", "DD-r²SCAN in our DFT code: both charges' relaxations, the points of both curves, and the searches for lower electronic states (144 atoms): 419 s on one H100.", "DD-r²SCAN relaxation of the perfect supercell, and band edges in the primitive cell, in our DFT code (144 atoms): 24 s on one H200.", "HISS in our DFT code: both charges' relaxations, the points of both curves, and the searches for lower electronic states (144 atoms): 380 s on one H100.", "HISS relaxation of the perfect supercell, and band edges in the primitive cell, in our DFT code (144 atoms): 34 s on one H200.", "r²SCAN in our DFT code: both charges' relaxations, the points of both curves, and the searches for lower electronic states (144 atoms): 1,420 s on 32 vCPUs (AMD EPYC 9755).", "r²SCAN relaxation of the perfect supercell, and band edges in the primitive cell, in our DFT code (144 atoms): 17 s on 32 vCPUs (AMD EPYC)."]}